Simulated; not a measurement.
{"formula": "Y2CuGe2", "space_group": "C2/m", "property": "relaxed structure and formation energy", "method": {"name": "r²SCAN", "program": "dft", "known_error": "On alloys and other crystals with few anions or none in our tests, it missed measured formation enthalpies by 0.05 eV per atom and volumes by 1.5% on average. Its competing phases and elements may have used any of our builds. Put on one zero, their energies agreed within 0.13 meV per atom in nine of ten, but about one magnetic run in fifty ended in another state."}, "notes": ["A learned potential took the relaxation's first steps, and DFT finished it. No distortion of lower symmetry was looked for, except any that an order of spins or orbitals brings, so the crystal may be unstable against one.", "The hull is built from a list of measured and predicted phases of these elements, in the same method. Most of those were relaxed by a learned potential and then loosely by DFT, which in a few left the potential's cell as it was.", "In our tests the cohesive energies of 22 transition metals missed by 0.4 eV per atom on average, and a compound carries its elements' errors in proportion.", "The states at the Fermi level are averaged over about 0.1 eV.", "A label such as Y1 counts that element's sites, in the structure's order.", "The formation energy is relative to hcp Y (ferromagnetic in r²SCAN, unlike the real metal; the moments lower that metal by about 40 meV per Y atom), fcc Cu and diamond Ge.", "Our list of phases has no other structure of this formula, so none was compared.", "r²SCAN can give a metal moments that are too large, or that the real one lacks, and can choose the wrong order."], "caution": "Some of these results are doubtful; see the notes after them.", "values": {"formation_energy_eV_per_atom": -0.804, "energy_above_hull_meV_per_atom": 47, "cohesive_energy_eV_per_atom": 4.78, "band_gap_eV": 0.0, "states_at_fermi_level_per_eV_per_atom": 0.42, "unenhanced_sommerfeld_coefficient_mJ_per_K2_per_mol_of_atoms": 1.0, "density_g_per_cm3": 6.36, "volume_Å3_per_atom": 20.19, "magnetic_order": "ferromagnetic", "kind_of_order_is_decided_in_this_method": false, "net_moment_μB_per_formula_unit": 0.63, "dimensions_of_bonding": 3, "is_polar": false, "nearest_neighbours_Å": {"Cu–Ge": 2.45, "Y–Ge": 2.94}, "neighbours": {"Y1": "7 Ge at 2.94 to 3.30 Å, 4 Cu (2 at 3.02, 1 at 3.15 and 1 at 3.16 Å) and 4 Y (1 at 3.58, 1 at 3.63 and 2 at 3.72 Å)", "Y2": "6 Ge at 2.98 to 3.09 Å, 2 Cu at 3.21 Å and 6 Y at 3.51 to 3.72 Å", "Cu": "4 Ge (2 at 2.45, 1 at 2.53 and 1 at 2.66 Å) and 6 Y at 3.02 to 3.21 Å", "Ge1": "3 Cu (2 at 2.45 and 1 at 2.66 Å), 1 Ge at 2.72 Å and 6 Y at 2.98 to 3.30 Å", "Ge2": "1 Cu at 2.53 Å, 1 Ge at 2.63 Å and 7 Y at 2.94 to 3.09 Å"}, "shortest_distances_of_other_pairs_Å": {"Cu–Cu": 3.48}, "lowest_mixture_of_other_formulas": [{"formula": "YCuGe", "space_group": "P6_3/mmc", "share_of_atoms": 0.6, "formation_energy_eV_per_atom": -0.766, "structure_is_by_analogy": true}, {"formula": "YGe", "space_group": "Cmcm", "share_of_atoms": 0.4, "formation_energy_eV_per_atom": -0.977, "structure_is_from": "the Materials Project"}], "energy_above_that_mixture_meV_per_atom": 47}, "structure": {"cell": {"a": 10.571, "b": 4.227, "c": 10.252, "beta": 118.17}, "sites": [["Y", "4i", 0.0073, 0, 0.3291], ["Y", "4i", 0.1878, 0, 0.1035], ["Cu", "4i", 0.2788, 0, 0.6461], ["Ge", "4i", 0.354, 0, 0.4325], ["Ge", "4i", 0.4826, 0, 0.1189]], "relaxed_in": "r²SCAN", "before_relaxation": {"source": "a calculated one from the Alexandria database", "space_group": "C2/m", "cell": {"a": 10.619, "b": 4.257, "c": 10.264, "beta": 117.91}, "sites": [["Y", "4i", 0.007, 0, 0.3286], ["Y", "4i", 0.1868, 0, 0.103], ["Cu", "4i", 0.2796, 0, 0.6486], ["Ge", "4i", 0.3527, 0, 0.4322], ["Ge", "4i", 0.4774, 0, 0.1167]]}}, "notes_on_the_results": {"notes": ["The magnetic order is undecided, since the lowest states are too close to rank with confidence."]}, "run_times": {"relaxation_and_ground_state": ["The learned potential PET-MAD, first guess at the structure, which DFT may not use (10 atoms): 11 s on 4 vCPUs (Intel Xeon).", "r²SCAN single point, 2 runs (10 atoms): 13 s (240 k-points, light settings) and 20 s (60 k-points, spin-polarised) on 4 vCPUs (AMD EPYC).", "r²SCAN single point, 20 runs (spin-polarised): from 10 s (10 atoms, 240 k-points, light settings) to 88 s (40 atoms, 80 k-points, light settings) on 16 vCPUs (AMD EPYC), summing to 12 min.", "r²SCAN relaxation, 2 runs (spin-polarised): 51 s (10 atoms, 240 k-points, 7 steps) and 80 s (20 atoms, 256 k-points, 5 steps) on 16 vCPUs (AMD EPYC).", "r²SCAN single point with band energies (10 atoms, 512 k-points, bands at 282 k-points, spin-polarised): 36 s on 16 vCPUs (AMD EPYC).", "Together these used 3.9 vCPU-hours."]}}